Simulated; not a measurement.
{"formula": "Mg2HgCdSe4", "space_group": "I-42m", "property": "point defect", "of": {"defect": "Cd vacancy"}, "method": {"name": "HSE06 supercell at one k-point, with the atoms held where r²SCAN+rVV10 left them after a search in PBEsol, and corrected for its size", "program": "VASP 6.6.1, with our DFT code for the band gap and the permittivities, and pydefect 0.10.1 for the correction", "known_error": "This sort of defect wasn't checked systematically, but donors' levels deeper than 0.1 eV were 0.3 eV from measured ones on average, and anion vacancies' 0.5 eV; it binds localised holes less deeply than our study in r²SCAN, by up to 2 eV in the widest gaps."}, "notes": ["Charges from +4 to −2 were calculated, in a supercell of 48 atoms whose images lie 11.3 Å apart. There, at one mean-value k-point, away from Γ, VASP relaxed 42 defect structures with PBEsol, and then, with r²SCAN+rVV10, the best at each charge that the defect held. A relaxation stops, often at its first step in the second functional, once it is predicted to gain under 4 meV more in the first or 8 meV in the second, and that gain is counted. One that runs out of steps may have up to 50 meV left. The size correction (after Kumagai and Oba) uses a static permittivity of 9.5 to 10.3 by axis.", "Only the nearest neighbours are listed, so longer bonds may be left out.", "The remaining notes are on the crystal's structure and ground state.", "The gap in r²SCAN+rVV10 is typically 20 to 30% too narrow, by our tests.", "With spin–orbit coupling a gap in r²SCAN+rVV10 is usually too narrow, so it needn't be nearer the real one than the gap without."], "caution": "Some of these results are doubtful; see the notes after them.", "values": {"host_band_gap_eV": 1.98, "stable_charges": [2, 0, -2], "further_charges_may_be_stable": true, "transition_levels": [{"charges": "+2/0", "above_valence_band_eV": 0.61, "below_conduction_band_eV": 1.38}, {"charges": "0/-2", "above_valence_band_eV": 1.07, "below_conduction_band_eV": 0.91}]}, "structure": {"cell": {"a": 6.047, "c": 11.946}, "sites": [["Mg", "4d", 0, 0.5, 0.25], ["Hg", "2a", 0, 0, 0], ["Cd", "2b", 0, 0, 0.5], ["Se", "8i", 0.2481, 0.2481, 0.3686]], "relaxed_in": "r²SCAN+rVV10", "starting_structure": "a calculated one from the Alexandria database"}, "ground_state": {"method": "r²SCAN+rVV10", "program": "our DFT code", "energy_above_hull_meV_per_atom": 26, "magnetic_order": "none"}, "notes_on_the_results": {"notes": ["VASP then ran HSE06 on six of the defect's structures and on the perfect cell, with the atoms held. Those are the states that were stable in r²SCAN or might become so. The valence-band top is the perfect cell's highest level, moved by r²SCAN's step from its k-point to the true top, and the gap of 2.0 eV is HSE06's by our DFT code. These values leave out spin–orbit coupling, which narrows the ground state's gap by 0.11 eV.", "A hybrid can put a charge's structures and spins in another order than r²SCAN+rVV10 does, and tends to favour bonds between anions. So any other one that r²SCAN+rVV10 had relaxed was to be repeated too, if by r²SCAN+rVV10's differences of energy it would come within 0.2 eV of being stable in HSE06, within 0.5 eV at a charge that HSE06 hadn't yet run, or within 0.8 eV where it has more such bonds than r²SCAN+rVV10's choice. That doesn't hold for the spread form of a carrier whose trapped form HSE06 had run. That added two runs, at a charge of +2 and +1. For the charge of +2, a state with one fewer such bond lies 0.04 eV below the first one that HSE06 ran, and takes its place. r²SCAN+rVV10 had put it 0.07 eV above its own choice. One further state at a charge of +1 was left out, since r²SCAN+rVV10 holds its carriers only loosely. It may be stable all the same.", "As the Fermi level rises through the gap, the defect's charge goes from +2 to 0, then −2. (+2/0) lies 0.61 eV above the valence-band top and 1.38 eV below the conduction-band bottom. It takes more than one electron at once, and there the charge +1 lies at most 0.61 eV higher (which is what a free hole adds to the charge of 0), so the size of any negative U isn't known. (0/−2) lies 1.07 eV above the valence-band top and 0.91 eV below the conduction-band bottom. It takes more than one electron at once (negative U), and there the charge −1 lies 0.20 eV higher.", "Counting from the valence-band top, the study from r²SCAN+rVV10's energies, in the same gap, has (+2/0) at 0.48 eV; (0/−1) unsettled at 0.66 eV; (−1/−2) at 1.17 eV. That study's energy at a charge of −1 isn't plain r²SCAN's, whose self-interaction tends to spread a carrier. The trapped hole's energy is taken from its orbital, as calculated in the same structure without that carrier.", "At a charge of −2, its 4 nearest Se (at first 2.64 Å away) move about 0.25 Å inwards. At a charge of 0, its 4 nearest Se (at first 2.64 Å away) move by 0.2 to 0.6 Å inwards, and two Se have formed a bond of 2.42 Å. At a charge of +2, one Se atom nearby moves 1.0 Å towards the site, and then has 1 Se at 2.43 Å and 2 Mg at 2.60 Å, while 3 other Se atoms move 0.9 Å towards the site, and 4 atoms have between them formed 2 Se–Se bonds of 2.43 Å.", "With self-interaction taken out, the study in r²SCAN traps a hole 1.17 eV from the valence-band top, at a charge of −1. Methods can differ by half an eV or more on such a carrier, even on one structure.", "At a charge of 0 at least one starting structure didn't settle, or rearranged the whole cell, and is left out. At a charge of 0 or above, the vacancy's holes can bond the anions around it in many ways. So further starting structures brought those anions together, or moved one towards the empty site. The most promising new structures, if any, were also relaxed in r²SCAN+rVV10, and count where it finds them clearly lower. A still lower one isn't ruled out."]}, "run_times": {"this_property": ["Our DFT code, r²SCAN single point, 2 runs (8 atoms): 9 s (75 k-points) and 14 s (200 k-points) on 4 vCPUs (AMD EPYC).", "Our DFT code, r²SCAN single point with band energies, 2 runs (8 atoms, 75 k-points): 8 s (bands at 3 k-points) and 26 s (bands at 49 k-points) on 4 vCPUs (AMD EPYC).", "Our DFT code, HSE06 single point with band energies (8 atoms, 75 k-points, bands at 1 k-point): 48 s on 16 vCPUs (AMD EPYC).", "Our DFT code, r²SCAN single point with band energies (8 atoms, 5×5×5 k-mesh, bands at 4 k-points): 7 s on 4 vCPUs (Intel Xeon 6975P-C).", "Our DFT code, r²SCAN DFPT Γ-point phonons, permittivity and Born charges with their ground state (8 atoms, 75 k-points, 7×7×7 k-mesh for the density and further k-points of its own for the field's response): 2.9 min on 4 vCPUs (Intel Xeon Platinum 8488C).", "pydefect, finite-size charge corrections, 54 runs: 2 to 6 s each on 4 vCPUs, summing to 2.5 min.", "Its runs, timed or not, include those on the perfect crystal, and the semilocal search for the defect's structures."]}}